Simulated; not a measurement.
{"formula": "Fe3Ni13", "space_group": "P-6m2", "property": "magnetocrystalline anisotropy and orbital moments", "method": {"name": "r²SCAN with spin–orbit coupling, in the projected form, by second variation, summed by tetrahedra", "program": "dft", "known_error": "On 20 ferromagnetic metals in our tests, given their measured structures and orders, it had the measured easy direction for 16 and the anisotropy constant within a factor of two for 10, but another order can reverse its sign. r²SCAN has no unique form for spins that can tilt. On 60 random magnets with small cells, in the DFT code but with smearing, older PAW data and coarser k-meshes, the spin–orbit part in its multicollinear form, which we trust less, differed from the projected form's by a median of 21%, and had the other sign for 6. In the projected form, second variation came within 10% of self-consistent runs for 56 of the 58 of those that had both."}, "notes": ["The anisotropy field is 2K/M, the magnetic hardness is √(K/μ₀M²), and the bound on the energy product is for a coercivity as large as that field.", "The anisotropy is for 0 K, and includes the dipolar energy. We haven't tested the orbital moments against measurements.", "An element's sites are numbered as they come in the structure.", "The remaining notes are on the crystal's structure and ground state.", "r²SCAN puts the magnetic metals Cr, Fe and Co too low in energy beside many of their compounds, so one that has been made can seem unstable, most of all where that element is among its competing phases.", "r²SCAN can give a metal moments that are too large, or that the real one lacks, and can choose the wrong order."], "values": {"anisotropy_constant_MJ_per_m3": 0.17, "anisotropy_energy_meV_per_magnetic_atom": 0.012, "easy_axis": "c", "direction_is_clear_of_the_k_point_error": true, "anisotropy_field_T": 0.35, "magnetic_hardness_parameter": 0.37, "bound_on_the_energy_product_kJ_per_m3": 251, "spin_magnetisation_T": 1.25, "orbital_moments_μB": {"spins along c": {"Fe1": 0.055, "Fe2": 0.05, "Ni1": 0.064, "Ni2": 0.043, "Ni3": 0.042, "Ni4": 0.048}, "spins along a": {"Fe1": 0.052, "Fe2": 0.053, "Ni1": 0.064, "Ni2": 0.041, "Ni3": 0.045, "Ni4": 0.043}}}, "structure": {"cell": {"a": 4.958, "c": 8.091}, "sites": [["Fe", "1a", 0, 0, 0], ["Fe", "2h", "1/3", "2/3", 0.2494], ["Ni", "1f", "2/3", "1/3", 0.5], ["Ni", "3j", 0.5026, 0.4974, 0], ["Ni", "3k", 0.1638, 0.8362, 0.5], ["Ni", "6n", 0.8336, 0.1664, 0.2501]], "relaxed_in": "r²SCAN", "starting_structure": "a calculated one from the Alexandria database"}, "ground_state": {"method": "r²SCAN", "program": "dft", "energy_above_hull_meV_per_atom": 20, "magnetic_order": "ferromagnetic"}, "notes_on_the_results": {"notes": ["Spin–orbit coupling is added to the collinear state by second variation. In r²SCAN the spin moments within atomic spheres are Fe1 3.14, Fe2 3.16, Ni1 0.79, Ni2 0.80, Ni3 0.81, Ni4 0.80 μB. The magnetic atoms are taken to be those of Fe1, Fe2, Ni1, Ni2, Ni3 and Ni4.", "The easy axis is c. Spins at right angles to it, along a, cost 0.0117 meV per magnetic atom more, so K = 0.174 MJ/m³, to within about 0.016 from the k-points and how they are summed.", "In meV per magnetic atom, the energy along a less that along c is made of +0.0122 from spin–orbit coupling in second variation with smearing, −0.0001 from removing the smearing and −0.0004 from the dipolar fields between the atoms (without a sample's shape). Half the change in each element's spin–orbit energy is Fe −0.0061, Ni +0.0175. That splits what two elements cause together equally between them, and would add up to the first part if second order were exact.", "Orbital moments are means over a site's atoms, projected on orthogonalised (Löwdin) atomic orbitals, in second variation, and positive where parallel to the atom's spin.", "The dipolar part is summed over the spin density of the run without spin–orbit coupling. It leaves out each atom's field on itself, taking an atom to be all the points that lie nearest to it.", "In its projected form, r²SCAN sees the spin density only along the direction that is being tested, so a tilt of the spins away from that direction has no exchange field.", "The finest k-mesh has 8,640 points. The directions' energies are summed on it by tetrahedra, which have no smearing but converge more slowly with the k-mesh. The density, the spin and orbital moments and the elements' shares have a Gaussian smearing of 0.1 eV. The PAW data and the cutoff, of 561 eV, are the defaults of the DFT code."]}, "run_times": {"this_property": ["r²SCAN single point (16 atoms, 320 k-points, spin-polarised): 85 s on 8 vCPUs (Intel Xeon).", "NumPy and SciPy, dipolar sum over the spin density: 24 s on 8 vCPUs (Intel Xeon).", "r²SCAN single point with force-theorem magnetic anisotropy, continued from the converged state, 2 runs (16 atoms, 320 k-points, spin-polarised): 15 min (2,560-point k-mesh for the non-self-consistent bands) and 19 min (8,640-point k-mesh for the non-self-consistent bands) on 8 vCPUs (Intel Xeon).", "Together these used 4.7 vCPU-hours."]}}